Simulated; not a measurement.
{"formula": "CrMnRu", "space_group": "Imma", "property": "magnetic ground state among collinear orders", "method": {"name": "r²SCAN", "program": "dft", "known_error": "On metals of V to Ni other than oxides and halides in our tests, it told rightly whether a magnet has a net moment or is an antiferromagnet in 82 of 96, made strong magnets' net moments 14% too large on average, and gave moments to 13 of 22 that have no magnetic order. Its competing phases and elements may have used any of our builds. Put on one zero, their energies agreed within 0.13 meV per atom in nine of ten, but about one magnetic run in fifty ended in another state."}, "notes": ["The moments are spins alone, and a site's is that within a sphere whose radius is about 0.4 of its atom's shortest bond.", "The polarisation is averaged over about 0.1 eV.", "Moments that are too large can reverse the polarisation's sign, as they do in iron.", "In our tests r²SCAN made most magnetic metals' net moments too large, a few by over half. A weak moment can be several times too large, and even a large one may not be real."], "caution": "Some of these results are doubtful; see the notes after them.", "values": {"magnetic_order": "ferrimagnetic", "kind_of_order_is_decided_in_this_method": true, "net_moment_μB_per_formula_unit": 0.56, "magnetisation_T": 0.18, "site_moments_μB": {"Cr": -1.16, "Mn": 1.96, "Ru": -0.17}, "spin_polarisation_at_fermi_level_percent": 35, "list_of_orders": [{"order": "the ground state's order (spins opposed in all of the Cr–Mn pairs at 2.34 Å, none of the Mn–Mn pairs at 2.37 Å and none at 4.04 Å)", "energy_meV_per_magnetic_atom": 0}, {"order": "spins opposed in half of the Cr–Mn pairs at 2.34 Å, all of the Mn–Mn pairs at 2.37 Å and none at 4.04 Å (0.6 μB on Cr)", "energy_meV_per_magnetic_atom": 27}, {"order": "spins opposed in all of the Mn–Mn pairs at 2.37 Å and none at 4.04 Å (no moment on Cr)", "energy_meV_per_magnetic_atom": 28}]}, "structure": {"cell": {"a": 4.723, "b": 4.735, "c": 6.551}, "sites": [["Cr", "4c", 0.25, 0.25, 0.25], ["Mn", "4a", 0, 0, 0], ["Ru", "4e", 0, 0.25, 0.628]], "relaxed_in": "r²SCAN", "starting_structure": "a calculated one from the Alexandria database"}, "ground_state": {"method": "r²SCAN", "program": "dft", "energy_above_hull_meV_per_atom": 307}, "notes_on_the_results": {"notes": ["By their coarse meshes of k-points, the list's energies can be several meV off.", "Spins are opposed in all of the Cr–Mn pairs at 2.34 Å and in none of the Cr–Cr pairs at 2.36 Å.", "This is the lowest state found from 18 collinear starts. The list's distances and energies, per Cr or Mn atom, are from rougher runs with fewer k-points, on the structure relaxed from parallel spins. Some spins of a parallel start turned over by themselves, so there is no relaxed parallel state to compare with. The list leaves out further states, from +32 up."]}}